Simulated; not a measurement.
{"series": "Interstitials at interface 1, in a stack of monoclinic HfO₂(010) between Mo(110) electrodes with 5.6 more O per nm², by the element", "what_changes": "the element", "about": "These values are gathered from the members' own records, and the series may have further members that aren't given here. A pair of members is compared in the methods that have both. The methods disagree on it if two put it in opposite orders, each by more than any stated margin, and it's otherwise too close to tell if one is within that margin. Signs are counted likewise. A percentage is null where the mean size is within the margin. Agreement between methods doesn't show that they're right.", "quantities": [{"quantity": "the formation energy at the electrode's Fermi level, with atoms from their elements, in eV", "methods_and_checks": ["Plane-wave PAW DFT, with waves that fade out about a cutoff of 510 eV and end at 561, a shifted 2×2×1 k-mesh and 0.2 eV of Gaussian smearing, extrapolated to none. The meta-GGA r²SCAN relaxed all the atoms, and so did the screened hybrid HSE06 for a defect that was put over 3.5 Å into the oxide. The other values, with the meta-GGA LAK's and the GGA PBEsol's, are single points on r²SCAN's structures. Each functional's last run had a search for lower electronic states, and a free spin unless a note says otherwise. A hybrid gives the oxide the widest gap of these, and is the least suited to the metal. Against 10 measured barriers for electrons, in stacks with stoichiometric interfaces, HSE06 was 1.34 eV off on average (42% of their size), mostly too low. That failed our check, as it did no better between like cases than predicting no change. Against 8 measured barriers for electrons, in stacks with oxidised interfaces, HSE06 was 0.80 eV off on average (25% of their size), mostly too low. That failed our check, as it did no better between like cases than predicting no change. A defect's shift of the barrier had the measured sign in 9 of 9 cases in HSE06, as a median over sites, though 7 of those medians were under 0.1 eV. No formation energy or size of a shift was checked. The cell is neutral, so any charge on the defect comes from the electrodes, whose Fermi level sets it. Every value is for this cell's 9.4 × 10¹³ defects per cm², with no correction to a lone defect. Inside the oxide that density favours smaller charges, lowers a positive defect's levels and raises a negative one's. No value has vibrations or temperature."], "members": [{"member": "H, 1.6 Å from the electrode's outer plane at interface 1", "HSE06": -0.59, "LAK": -0.48, "r²SCAN": -0.61, "PBEsol": -0.71}, {"member": "N, 1.2 Å from the electrode's outer plane at interface 1", "note": "In r²SCAN O245 has left its site, 1.4 Å from the electrode's outer plane at interface 1, for a place 2.1 Å away and 1.4 Å from the electrode's outer plane at interface 1. So the values are of the defect together with that rearrangement. The barrier's shift is this form's, and not the defect's in general. In r²SCAN another form, in which no atom has left its site, is 0.66 eV higher, and at this cell's density shifts it by +0.09 eV instead of −0.12.", "HSE06": -1.84, "LAK": -1.62, "r²SCAN": -1.95, "PBEsol": -1.98}, {"member": "O, 1.3 Å from the electrode's outer plane at interface 1", "HSE06": -3.68, "LAK": -3.81, "r²SCAN": -3.9, "PBEsol": -3.78}], "agreement": {"margin": 0.05, "all methods": {"on_each_member's_sign": {"agree": 3, "disagree": 0}, "on_each_pair's_order": {"agree": 3, "disagree": 0}}, "LAK against HSE06": {"on_each_member's_sign": {"agree": 3, "disagree": 0}, "on_each_pair's_order": {"agree": 3, "disagree": 0}, "mean_difference": 0.0667, "mean_absolute_difference_as_percent_of_the_mean_size": 7.5, "mean_absolute_difference_in_changes_between_members_as_percent_of_their_mean_size": 11.3}, "r²SCAN against HSE06": {"on_each_member's_sign": {"agree": 3, "disagree": 0}, "on_each_pair's_order": {"agree": 3, "disagree": 0}, "mean_difference": -0.117, "mean_absolute_difference_as_percent_of_the_mean_size": 5.7, "mean_absolute_difference_in_changes_between_members_as_percent_of_their_mean_size": 6.5}, "PBEsol against HSE06": {"on_each_member's_sign": {"agree": 3, "disagree": 0}, "on_each_pair's_order": {"agree": 3, "disagree": 0}, "mean_difference": -0.12, "mean_absolute_difference_as_percent_of_the_mean_size": 5.9, "mean_absolute_difference_in_changes_between_members_as_percent_of_their_mean_size": 1.3}}}, {"quantity": "the shift of the electron barrier at the nearer interface, in eV", "methods_and_checks": ["Plane-wave PAW DFT, with waves that fade out about a cutoff of 510 eV and end at 561, a shifted 2×2×1 k-mesh and 0.2 eV of Gaussian smearing, extrapolated to none. The meta-GGA r²SCAN relaxed all the atoms, and so did the screened hybrid HSE06 for a defect that was put over 3.5 Å into the oxide. The other values, with the meta-GGA LAK's and the GGA PBEsol's, are single points on r²SCAN's structures. Each functional's last run had a search for lower electronic states, and a free spin unless a note says otherwise. A hybrid gives the oxide the widest gap of these, and is the least suited to the metal. Against 10 measured barriers for electrons, in stacks with stoichiometric interfaces, HSE06 was 1.34 eV off on average (42% of their size), mostly too low. That failed our check, as it did no better between like cases than predicting no change. Against 8 measured barriers for electrons, in stacks with oxidised interfaces, HSE06 was 0.80 eV off on average (25% of their size), mostly too low. That failed our check, as it did no better between like cases than predicting no change. A defect's shift of the barrier had the measured sign in 9 of 9 cases in HSE06, as a median over sites, though 7 of those medians were under 0.1 eV. No formation energy or size of a shift was checked. The cell is neutral, so any charge on the defect comes from the electrodes, whose Fermi level sets it. Every value is for this cell's 9.4 × 10¹³ defects per cm², with no correction to a lone defect. Inside the oxide that density favours smaller charges, lowers a positive defect's levels and raises a negative one's. No value has vibrations or temperature."], "members": [{"member": "H, 1.6 Å from the electrode's outer plane at interface 1", "HSE06": 0.17, "LAK": 0.15, "r²SCAN": 0.14, "PBEsol": 0.12}, {"member": "N, 1.2 Å from the electrode's outer plane at interface 1", "note": "In r²SCAN O245 has left its site, 1.4 Å from the electrode's outer plane at interface 1, for a place 2.1 Å away and 1.4 Å from the electrode's outer plane at interface 1. So the values are of the defect together with that rearrangement. The barrier's shift is this form's, and not the defect's in general. In r²SCAN another form, in which no atom has left its site, is 0.66 eV higher, and at this cell's density shifts it by +0.09 eV instead of −0.12.", "HSE06": -0.14, "LAK": -0.12, "r²SCAN": -0.12, "PBEsol": -0.11}, {"member": "O, 1.3 Å from the electrode's outer plane at interface 1", "HSE06": 0.06, "LAK": 0.05, "r²SCAN": 0.05, "PBEsol": 0.04}], "agreement": {"margin": 0.02, "all methods": {"on_each_member's_sign": {"agree": 3, "disagree": 0}, "on_each_pair's_order": {"agree": 3, "disagree": 0}}, "LAK against HSE06": {"on_each_member's_sign": {"agree": 3, "disagree": 0}, "on_each_pair's_order": {"agree": 3, "disagree": 0}, "mean_difference": -0.00333, "mean_absolute_difference_as_percent_of_the_mean_size": 13.5, "mean_absolute_difference_in_changes_between_members_as_percent_of_their_mean_size": 12.9}, "r²SCAN against HSE06": {"on_each_member's_sign": {"agree": 3, "disagree": 0}, "on_each_pair's_order": {"agree": 3, "disagree": 0}, "mean_difference": -0.00667, "mean_absolute_difference_as_percent_of_the_mean_size": 16.2, "mean_absolute_difference_in_changes_between_members_as_percent_of_their_mean_size": 16.1}, "PBEsol against HSE06": {"on_each_member's_sign": {"agree": 3, "disagree": 0}, "on_each_pair's_order": {"agree": 3, "disagree": 0}, "mean_difference": -0.0133, "mean_absolute_difference_as_percent_of_the_mean_size": 27.0, "mean_absolute_difference_in_changes_between_members_as_percent_of_their_mean_size": 25.8}}}]}